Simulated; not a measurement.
{"formula": "ZnO", "space_group": "Fm-3m", "property": "shifts of the vibrations at Γ with pressure", "method": {"name": "harmonic modes at Γ, from force constants by perturbation theory in r²SCAN, in cells with 2% less and more volume, with the shape and atoms relaxed", "program": "The DFT code, with our own scripts for the modes and their slopes", "known_error": "In our tests on 14 insulators without moments, half of 62 measured slopes, all under 10 cm⁻¹ per GPa, were met within 0.4, and nine in ten within 1.1."}, "notes": ["A Grüneisen parameter is −d ln ν/d ln V, and a slope is that times the frequency over the bulk modulus, both at zero pressure and 0 K.", "Polar modes are taken at their transverse frequencies.", "In our tests, two codes' Grüneisen parameters differed by up to 0.15 for lines above 170 cm⁻¹, and mostly by up to 0.4 for those from 90 to 150, and none under 90 was compared.", "The remaining notes are on the crystal's structure and ground state.", "A real form can lie above another if it is made at high pressure or temperature. DFT can also misrank two forms, as r²SCAN puts rutile above anatase, and hcp Co above bcc.", "The gap of an oxide of Zn, Cd, In or tetravalent Sn in r²SCAN is often half the real one."], "caution": "The crystal's structure or ground state is in some doubt; see the notes after the results.", "structure": {"cell": {"a": 4.267}, "sites": [["Zn", "4a", 0, 0, 0], ["O", "4b", 0.5, 0.5, 0.5]], "relaxed_in": "r²SCAN", "starting_structure": "a calculated one from the Materials Project"}, "values": {"highest_mode_slope_cm-1_per_GPa": 5.2, "highest_mode_gruneisen_parameter": 4.16, "least_gruneisen_parameter_of_modes_from_50_cm-1": 4.16, "modes": [{"frequency_cm-1": 240, "symmetry": "T1u", "allowed_in": "infrared", "gruneisen_parameter": 4.16, "slope_cm-1_per_GPa": 5.2, "kinetic_energy_and_motion": "O 80%, Zn 20%"}], "bulk_modulus_GPa": 193}, "measured": ["Measured: bulk modulus 202.5 GPa (powder, 300 K, high-pressure X-ray diffraction)."], "ground_state": {"method": "r²SCAN", "program": "dft", "energy_above_hull_meV_per_atom": 103, "magnetic_order": "none"}, "notes_on_the_results": {"notes": ["A separate calculation of its harmonic spectrum, by frozen waves, found no imaginary mode at its own wavevectors.", "The remaining notes are on the crystal's structure and ground state.", "The crystal lies 103 meV per atom above another structure of this formula, a measured one (COD 2300450) in space group P6_3mc."]}, "run_times": {"this_property": ["r²SCAN relaxation in a fixed cell, 3 runs (2 atoms, 12×12×12 k-mesh, 1 step): 2 to 5 s each on 4 vCPUs (AMD EPYC), summing to 12 s.", "r²SCAN DFPT Γ-point phonons with their ground state, 3 runs (2 atoms, 432 k-points): 7 to 8 s each on 4 vCPUs (AMD EPYC), summing to 23 s.", "Together these used 2.3 vCPU-minutes."]}}